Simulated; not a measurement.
{"material": "amorphous SiO₂/largely crystalline HfO₂ with an oxide layer of 50% Lu and 50% Nb", "family": "dipole layers between amorphous silica and largely crystalline hafnia", "design": {"dopant": "Nb", "codopant": "Lu", "share": 50}, "added_cations_1e14_per_cm2": {"Lu": 3.63, "Nb": 3.63}, "method": "Learned potentials made this structure. NEP89 quenched the two films, and PET-MAD relaxed them, and then, with every mass set to 25 u, melted the middle of the stack at 5000 K, held it at 3200 K for 4.5 ps, cooled it to 1400 K in 9 ps and then to 100 K, and relaxed it. r²SCAN at 500 eV (PAW, Γ point, dipole correction) then relaxed it for up to 12 steps, towards 0.12 eV/Å. Atoms tagged 0 stayed where the potentials put them, and those tagged 2 moved as one body. The undoped stacks' and crystalline oxides' values were calculated beforehand in the DFT code, with the same PAW files. A threshold shift is the vacuum step of a blank, which is the same stack with a layer of HfO₂, less this stack's.", "check_against_measurements": "This method missed its check: for six elements, differences between mean shifts were 0.32 V off, where 0.25 was allowed and predicting no change gives 0.44. That supports a large change's direction, and not its size. The other quantities are unchecked. No measured shift was compared for Lu. No measured shift was compared for Nb.", "limits": "There is no silicon channel, gate metal or fixed charge, and the layer was put at the interface by hand. The potentials have no explicit long-range electrostatics. PET-MAD's energies favour large dipoles more than r²SCAN's do, so it probably exaggerates differences between layers. The slab's free faces can set its gap. The melt's height is fixed by an assumed volume for each oxide, which the added thickness mostly repeats.", "note": "This is one small glass. Its step scatters from glass to glass by 0.6 to 1.2 V, depending on the layer, so only the mean of many is a prediction. A state's shares are as the DFT code divides it among the atoms, and another division would give other shares.", "zero_of_the_shifts": "The blank only adds HfO₂ to HfO₂, which should shift nothing, yet its vacuum step lies 0.26 ± 0.05 V from that of the stack with no layer, for an unknown cause. So the zero of these shifts is unsure by about that much, and those from the blank were mostly more negative than the measured ones.", "threshold_shift_of_all_cells_V": {"mean": 0.104, "standard_error": 0.074, "cells": 128, "mean_from_the_stack_with_no_layer": 0.369}, "r2SCAN": {"vacuum_step_hafnia_less_silica_eV": -1.166, "slab_gap_eV": 3.8, "highest_filled_state_shares": {"Si": 0.01, "O": 0.92, "Hf": 0.0, "Nb": 0.04, "Lu": 0.02}, "lowest_empty_state_shares": {"Si": 0.01, "O": 0.31, "Hf": 0.01, "Nb": 0.66, "Lu": 0.0}, "threshold_shift_V": -0.976, "largest_force_left_eV_per_angstrom": 0.147, "dopants": {"Lu": {"effective_coordination_number": 5.13, "oxygen_bond_angstrom": 2.22, "share_of_its_oxygens_on_Si": 0.28, "share_of_its_oxygens_on_Hf": 0.33}, "Nb": {"effective_coordination_number": 3.99, "oxygen_bond_angstrom": 1.888, "share_of_its_oxygens_on_Si": 0.22, "share_of_its_oxygens_on_Hf": 0.28}}, "Si_O_Si_bridges": 44, "oxygens_on_one_Si": 8, "O_O_bonds": 0}, "structure_from_the_learned_potentials": {"cell_angstrom": [10.5, 10.5, 30.0], "elements": "Si Si O O O Si O Si Si O O Si O O Si O O O O O O Si O O Si Si Si Si O O O Si O O O O Si O Si O O O O O Si O O O Si O O Si O Si O O Si O O O Si O Si O O O O O Si O Si O Hf O Hf O O O O O O O O O Hf Hf Hf Hf O O O O O O O Hf Hf Hf O O O O O Hf Hf O O O O Hf O Hf O O O Hf O Hf Hf O Hf O O Hf O O O O Hf Hf Hf O Hf O O O O O Hf O Hf O O O O Nb O O O O Nb O O O Lu O O O Lu O O Nb O Lu O Lu O Nb", "tags": "110100111011100001001011010000100110001000000011011111000101111100111011111111111121212121222112112221222221222212122122121212212121112121111222111111111111111111111111", "positions_angstrom": [[0.593, 7.775, 11.493], [5.752, 7.562, 9.844], [6.332, 1.3, 5.494], [2.374, 5.267, 10.242], [5.314, 8.679, 8.701], [4.929, 1.329, 6.348], [3.095, 2.541, 10.196], [8.262, 3.815, 10.886], [1.221, 0.213, 12.412], [9.841, 3.925, 7.221], [4.609, 4.4, 11.157], [5.416, 3.502, 12.209], [0.709, 6.391, 12.363], [1.359, 10.039, 5.74], [8.41, 9.022, 7.688], [3.289, 8.158, 5.921], [5.456, 6.79, 6.717], [9.1, 5.015, 11.603], [3.045, 9.826, 7.933], [9.927, 9.384, 7.259], [4.307, 7.084, 10.431], [8.284, 3.799, 7.682], [9.117, 2.454, 11.037], [0.511, 0.599, 13.786], [10.483, 0.13, 6.386], [0.775, 2.54, 17.106], [7.74, 1.018, 6.268], [6.879, 6.454, 7.412], [4.402, 2.863, 6.428], [0.426, 1.409, 7.256], [0.706, 1.013, 11.093], [3.821, 6.833, 6.7], [3.861, 0.31, 5.657], [9.244, 6.034, 16.262], [6.243, 1.255, 14.812], [8.003, 7.577, 7.083], [0.567, 2.962, 7.647], [3.082, 6.84, 8.178], [0.216, 2.526, 10.795], [7.867, 2.301, 7.255], [8.279, 9.181, 9.28], [9.19, 0.723, 5.514], [6.716, 6.516, 9.031], [3.444, 5.372, 6.073], [4.472, 10.071, 8.707], [1.948, 3.514, 7.073], [5.006, 1.896, 11.857], [4.12, 0.037, 10.209], [2.856, 9.693, 6.303], [6.943, 3.675, 11.803], [10.224, 4.71, 14.119], [2.839, 6.766, 9.76], [6.725, 8.058, 11.03], [9.309, 4.594, 15.482], [8.104, 3.951, 9.274], [0.556, 2.949, 9.265], [3.469, 4.04, 7.023], [1.145, 9.123, 12.214], [7.447, 10.14, 7.05], [5.942, 6.309, 16.612], [3.49, 4.128, 10.031], [2.797, 0.839, 12.37], [10.462, 4.95, 12.512], [0.694, 10.16, 18.908], [3.98, 4.497, 8.528], [5.157, 0.792, 7.881], [1.603, 7.683, 10.212], [8.115, 9.908, 12.055], [3.682, 1.302, 11.067], [7.414, 4.981, 6.987], [8.197, 8.828, 10.884], [9.541, 7.916, 11.091], [7.614, 6.427, 20.37], [9.355, 5.335, 20.666], [7.657, 1.216, 20.334], [4.309, 8.126, 15.087], [9.362, 2.657, 20.796], [9.516, 8.932, 17.016], [0.449, 8.618, 14.934], [9.403, 0.114, 20.635], [5.863, 5.339, 20.56], [5.69, 3.294, 17.02], [2.375, 9.599, 24.498], [5.929, 7.885, 20.788], [2.373, 2.915, 22.972], [2.453, 3.879, 19.205], [5.872, 8.164, 22.978], [9.4, 9.117, 19.133], [4.123, 6.76, 22.492], [6.009, 2.642, 20.738], [9.375, 9.595, 24.502], [7.623, 9.282, 22.685], [2.372, 1.539, 24.444], [7.641, 4.941, 18.843], [4.073, 2.534, 19.019], [4.125, 0.25, 24.069], [2.422, 9.069, 19.078], [9.34, 3.896, 19.204], [2.374, 6.789, 24.447], [0.624, 9.282, 22.682], [0.626, 6.762, 22.491], [9.345, 7.876, 20.82], [0.623, 4.032, 22.679], [5.873, 2.916, 22.972], [7.624, 0.248, 24.07], [2.371, 4.347, 24.499], [7.622, 6.762, 22.491], [2.42, 5.369, 20.629], [4.122, 1.511, 22.488], [7.624, 5.499, 24.071], [0.626, 1.51, 22.486], [9.374, 2.915, 22.972], [7.726, 7.655, 18.734], [5.875, 4.344, 24.501], [5.911, 0.113, 20.612], [4.123, 5.499, 24.073], [7.625, 1.511, 22.488], [5.91, 9.146, 19.122], [0.624, 5.498, 24.07], [9.374, 6.786, 24.445], [0.664, 1.12, 20.409], [4.124, 4.033, 22.684], [2.406, 7.879, 20.734], [9.374, 8.165, 22.976], [4.328, 7.678, 18.746], [4.127, 9.285, 22.681], [9.374, 1.535, 24.441], [3.148, 5.728, 16.005], [2.375, 8.165, 22.975], [4.148, 1.139, 20.399], [0.624, 0.25, 24.068], [0.493, 7.622, 18.826], [4.177, 6.444, 20.351], [4.105, 5.01, 18.762], [5.873, 9.593, 24.506], [2.174, 3.327, 17.104], [9.374, 4.345, 24.499], [2.224, 2.65, 20.817], [5.836, 3.819, 19.028], [7.58, 7.999, 14.857], [0.618, 6.405, 20.402], [5.875, 1.533, 24.439], [7.624, 4.033, 22.682], [5.871, 6.784, 24.447], [2.406, 0.098, 20.65], [4.052, 7.266, 16.542], [4.986, 10.049, 13.374], [8.545, 0.311, 15.211], [3.422, 1.693, 15.216], [4.138, 10.2, 18.857], [7.338, 7.508, 16.592], [0.769, 3.648, 11.881], [0.474, 2.386, 18.73], [4.907, 3.49, 13.736], [0.477, 7.364, 16.636], [0.619, 4.924, 18.896], [7.788, 2.424, 18.621], [6.196, 8.909, 17.047], [3.984, 3.745, 15.882], [2.409, 8.269, 17.16], [7.668, 10.242, 18.871], [4.619, 1.233, 13.939], [0.684, 1.078, 16.474], [7.066, 9.788, 13.865], [10.013, 3.504, 16.633], [7.398, 2.219, 16.347], [7.935, 3.852, 15.232], [10.29, 10.246, 15.418]]}, "structure_after_r2SCAN": {"cell_angstrom": [10.5, 10.5, 30.0], "elements": "Si Si O O O Si O Si Si O O Si O O Si O O O O O O Si O O Si Si Si Si O O O Si O O O O Si O Si O O O O O Si O O O Si O O Si O Si O O Si O O O Si O Si O O O O O Si O Si O Hf O Hf O O O O O O O O O Hf Hf Hf Hf O O O O O O O Hf Hf Hf O O O O O Hf Hf O O O O Hf O Hf O O O Hf O Hf Hf O Hf O O Hf O O O O Hf Hf Hf O Hf O O O O O Hf O Hf O O O O Nb O O O O Nb O O O Lu O O O Lu O O Nb O Lu O Lu O Nb", "tags": "110100111011100001001011010000100110001000000011011111000101111100111011111111111121212121222112112221222221222212122122121212212121112121111222111111111111111111111111", "positions_angstrom": [[0.638, 7.764, 11.393], [5.748, 7.559, 9.84], [6.332, 1.3, 5.494], [2.405, 5.259, 10.25], [5.314, 8.679, 8.701], [4.929, 1.329, 6.348], [3.166, 2.541, 10.18], [8.394, 3.809, 10.864], [1.343, 0.172, 12.291], [9.841, 3.925, 7.221], [4.655, 4.426, 11.153], [5.548, 3.552, 12.144], [0.858, 6.389, 12.254], [1.359, 10.039, 5.74], [8.41, 9.022, 7.688], [3.289, 8.158, 5.921], [5.456, 6.79, 6.717], [9.297, 4.957, 11.591], [3.045, 9.826, 7.933], [9.927, 9.384, 7.259], [4.302, 7.091, 10.432], [8.284, 3.799, 7.682], [9.197, 2.421, 11.042], [0.571, 0.511, 13.634], [10.483, 0.13, 6.386], [1.42, 2.3, 16.829], [7.74, 1.018, 6.268], [6.879, 6.454, 7.412], [4.402, 2.863, 6.428], [0.426, 1.409, 7.256], [0.797, 0.946, 10.972], [3.821, 6.833, 6.7], [3.861, 0.31, 5.657], [9.851, 5.805, 16.183], [6.718, 1.052, 14.621], [8.003, 7.577, 7.083], [0.567, 2.962, 7.647], [3.082, 6.84, 8.178], [0.291, 2.457, 10.767], [7.867, 2.301, 7.255], [8.279, 9.181, 9.28], [9.19, 0.723, 5.514], [6.716, 6.516, 9.031], [3.444, 5.372, 6.073], [4.472, 10.071, 8.707], [1.948, 3.514, 7.073], [5.115, 1.946, 11.797], [4.178, 0.044, 10.21], [2.856, 9.693, 6.303], [7.057, 3.746, 11.734], [10.76, 4.647, 14.022], [2.848, 6.756, 9.746], [6.741, 8.015, 11.022], [9.892, 4.377, 15.368], [8.104, 3.951, 9.274], [0.556, 2.949, 9.265], [3.469, 4.04, 7.023], [1.284, 9.092, 12.051], [7.447, 10.14, 7.05], [6.502, 5.891, 16.257], [3.527, 4.129, 10.037], [2.877, 0.845, 12.336], [10.719, 4.904, 12.404], [1.396, 9.856, 18.616], [3.98, 4.497, 8.528], [5.157, 0.792, 7.881], [1.565, 7.652, 10.065], [8.12, 9.772, 12.14], [3.765, 1.32, 11.066], [7.414, 4.981, 6.987], [8.212, 8.786, 10.889], [9.57, 7.882, 11.06], [8.307, 6.072, 20.062], [10.042, 5.0, 20.373], [8.367, 0.859, 20.031], [5.363, 7.906, 14.64], [10.074, 2.302, 20.491], [10.289, 8.626, 16.782], [1.048, 8.48, 14.643], [10.107, -0.238, 20.334], [6.539, 4.997, 20.241], [6.367, 3.012, 16.783], [3.098, 9.231, 24.186], [6.631, 7.526, 20.467], [3.095, 2.547, 22.66], [3.128, 3.543, 18.942], [6.595, 7.796, 22.666], [10.122, 8.789, 18.832], [4.846, 6.392, 22.18], [6.71, 2.28, 20.447], [10.097, 9.227, 24.19], [8.345, 8.914, 22.373], [3.095, 1.171, 24.132], [8.327, 4.62, 18.535], [4.752, 2.206, 18.735], [4.848, -0.119, 23.757], [3.135, 8.774, 18.794], [10.03, 3.575, 18.924], [3.096, 6.421, 24.135], [1.346, 8.914, 22.37], [1.349, 6.393, 22.179], [10.102, 7.514, 20.473], [1.346, 3.664, 22.367], [6.596, 2.548, 22.66], [8.347, -0.12, 23.758], [3.093, 3.979, 24.187], [8.344, 6.394, 22.179], [3.135, 5.021, 20.347], [4.845, 1.143, 22.176], [8.346, 5.131, 23.759], [1.348, 1.142, 22.174], [10.096, 2.546, 22.66], [8.42, 7.31, 18.419], [6.597, 3.975, 24.189], [6.637, -0.242, 20.322], [4.845, 5.131, 23.761], [8.347, 1.142, 22.176], [6.622, 8.801, 18.831], [1.347, 5.13, 23.758], [10.096, 6.418, 24.133], [1.368, 0.783, 20.108], [4.846, 3.665, 22.372], [3.127, 7.536, 20.449], [10.096, 7.796, 22.664], [4.948, 7.356, 18.427], [4.849, 8.917, 22.369], [10.096, 1.166, 24.129], [3.688, 5.825, 15.811], [3.097, 7.797, 22.663], [4.872, 0.794, 20.092], [1.347, -0.119, 23.756], [1.374, 7.309, 18.467], [4.854, 6.108, 20.025], [4.774, 4.665, 18.4], [6.595, 9.225, 24.194], [2.757, 3.195, 16.836], [10.097, 3.977, 24.187], [2.927, 2.285, 20.528], [6.523, 3.475, 18.753], [8.254, 7.61, 14.695], [1.334, 6.09, 20.082], [6.597, 1.165, 24.127], [8.347, 3.665, 22.37], [6.593, 6.416, 24.135], [3.127, -0.255, 20.334], [4.818, 7.285, 16.195], [5.081, 10.024, 13.314], [8.893, -0.083, 15.259], [3.98, 1.687, 15.223], [4.884, 9.882, 18.56], [8.007, 6.95, 16.345], [0.951, 3.56, 11.797], [1.199, 2.081, 18.454], [5.242, 3.542, 13.707], [1.36, 7.144, 16.247], [1.303, 4.604, 18.658], [8.466, 2.09, 18.342], [6.753, 8.428, 16.769], [4.643, 3.809, 15.845], [3.214, 8.321, 16.723], [8.375, 9.883, 18.559], [5.037, 1.224, 13.861], [1.22, 0.86, 16.178], [7.127, 9.382, 13.991], [10.629, 3.287, 16.46], [8.024, 1.916, 16.086], [8.537, 3.639, 15.054], [10.7, 9.982, 15.27]]}, "run_times": ["melt and quench of 2 cells with the learned potential PET-MAD, 64 runs (168 atoms): 2,389 to 7,216 s each on 4 vCPUs (AMD EPYC, Intel Xeon).", "r²SCAN relaxation, 128 runs (168 atoms): 129 to 948 s each on 16 vCPUs (AMD EPYC, Intel Xeon).", "HSE06 single point, 4 runs (168 atoms): 418 to 875 s each on 16 vCPUs (AMD EPYC, Intel Xeon)."]}